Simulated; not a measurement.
{"formula": "SrZnGe", "space_group": "P6_3/mmc", "property": "orbital make-up of the electronic states", "method": {"name": "r²SCAN, with Löwdin's projections of the states", "program": "our DFT code", "known_error": "In our tests on 61 crystals, our DFT code and VASP agreed within 0.05 eV on a centre and 1 point on a share nine times in ten, but another choice of orbitals often changes a share by 10 to 60% of itself, and typically moves a centre by 0.1 eV, or by 0.3 for an early metal's d and 0.7 for a metal's p."}, "notes": ["Our DFT code projects the states on free atoms' orbitals, made orthogonal by Löwdin's method, and our own script averages over energy, so counts and shares are approximate.", "A shell's centre is the mean energy of the middle 80% of its filled states, over all its element's atoms, and its marks are the means around their 10% and 90% points. Its count includes its share of the bonds, so a formally empty shell has one too.", "In our tests against measurement (in arXiv:1505.05245 and arXiv:2007.11150), r²SCAN put the d states of Zn and Cd 1.6 to 3.2 eV too high.", "Energies are from the Fermi level, and states are counted down to −17 eV. A shell may have gaps between its marks, so its centre is a mean and needn't be a level. Weight in a distant band can pull a mark far out, and the centre too.", "Densities of states are of both spins, and are converged to about 5%, except beside narrow peaks and in dips. Those at the Fermi level are averaged over about 0.1 eV, so beside a steep edge they take in its tail.", "The rest of the states lies in shells that aren't named, such as most elements' outer s, or in no orbital, as between the atoms. Most metals' empty p shells aren't projected on, so their neighbours' counts and shares take in part of that weight.", "The empty d shell of Sr is projected on for the shares, and not for the counts.", "The d shell of Sr is wide enough to take in part of the neighbours' states, so its weight at the Fermi level can be too high."], "caution": "The crystal's structure or ground state is in some doubt; see the notes after the results.", "values": {"filled_shells": {"Zn 3d": {"electrons_per_atom": 10.0, "centre_eV": -7.49, "lower_mark_eV": -7.7, "upper_mark_eV": -7.2}, "Ge 4s": {"electrons_per_atom": 1.7, "centre_eV": -8.36, "lower_mark_eV": -9.5, "upper_mark_eV": -4.1}, "Ge 4p": {"electrons_per_atom": 4.2, "centre_eV": -2.01, "lower_mark_eV": -4.9, "upper_mark_eV": -0.7}}, "states_at_the_fermi_level_per_eV_per_atom": 0.23, "mean_states_per_eV_per_atom_in_ranges_from_the_fermi_level": {"−1.5 to 0 eV": 0.52, "−0.3 to 0 eV": 0.18, "0 to 0.3 eV": 0.32, "0 to 1.5 eV": 0.34}, "shares_at_the_fermi_level_percent": {"Sr 4d": 47, "Ge 4p": 28, "Zn 3d": 1, "Ge 4s": 1, "the rest": 23}, "states_at_the_fermi_level_per_eV_per_atom_of_its_element": {"Sr 4d": 0.32, "Zn 3d": 0.007, "Ge 4s": 0.006, "Ge 4p": 0.19}}, "structure": {"cell": {"a": 4.309, "c": 18.337}, "sites": [["Sr", "2a", 0, 0, 0], ["Sr", "2b", 0, 0, 0.25], ["Zn", "4f", "1/3", "2/3", 0.1252], ["Ge", "4f", "1/3", "2/3", 0.6235]], "relaxed_in": "r²SCAN", "starting_structure": "a calculated one from the Alexandria database"}, "ground_state": {"method": "r²SCAN", "program": "our DFT code", "energy_above_hull_meV_per_atom": 15, "magnetic_order": "none"}, "notes_on_the_results": {"notes": ["Within 1.5 eV of the Fermi level the density of states, per eV and atom and averaged over about 0.1 eV, is highest (0.85) at −1.25 eV. It stays above half of that from −2.43 to −0.63 eV, which reaches beyond those 1.5 eV. Within 1.5 eV of the Fermi level it is lowest (0.16) at −0.25 eV.", "The remaining notes are on the crystal's structure and ground state.", "The crystal lies 15 meV per atom above another structure of this formula, one built by analogy with a form of SrZnSi, in space group P6_3/mmc too but with its atoms arranged differently."]}, "run_times": {"this_property": ["Our DFT code, r²SCAN single point with density of states, 2 runs (12 atoms, 300 k-points, 1,296-point k-mesh for the density of states): 20 to 22 s each on 16 vCPUs (AMD EPYC).", "Of these, the runs added for the analysis of the shells (methods run: r²SCAN) used 5.9 vCPU-minutes.", "Of these, the runs added for the analysis of the Fermi level (methods run: r²SCAN) used 5.3 vCPU-minutes.", "A calculation may also rest on runs that weren't added for it."]}}